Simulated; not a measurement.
{"formula": "LiCaYBr6", "space_group": "P-31c", "property": "point defect", "of": {"defect": "interstitial H"}, "method": {"name": "r²SCAN+rVV10 supercell at one k-point, searched from several starting structures in PBEsol, corrected for its size, and set against HSE06's band edges", "program": "VASP 6.6.1, with our DFT code for the band edges and the permittivity, and pydefect 0.10.1 for the correction", "known_error": "Hydrogen's levels were 0.07 eV from measured ones on average in eight semiconductors, though in wide gaps it came out deep where a shallow state is also seen; formation energies were 0.5 eV off for Schottky and Frenkel pairs, nearly all in halides, and a like calculation of neutral oxygen vacancies was 0.8 eV off."}, "notes": ["Charges from +1 to −1 were calculated, in a supercell of 54 atoms whose images lie 12.0 Å apart. There, at one mean-value k-point, away from Γ, VASP relaxed ten defect structures with PBEsol, and then, with r²SCAN+rVV10, the best at each charge that the defect held. A relaxation stops, often at its first step in the second functional, once it is predicted to gain under 4 meV more in the first or 8 meV in the second, and that gain is counted. One that runs out of steps may have up to 50 meV left. The size correction (after Kumagai and Oba) uses a static permittivity of 8.3 to 8.7 by axis.", "Only its likeliest places were calculated, so a lower one may have been missed. Only the nearest neighbours are listed, so longer bonds may be left out. HSE06 often makes so wide a gap too narrow, by a few tenths of an eV or, in the widest, by over 2 eV, so levels may lie further from one edge or both than is given, and one just inside the true gap may be missed. The edges' error also passes into the formation energies of charged states, and of those with a shallow or localised carrier.", "The remaining notes are on the crystal's structure and ground state.", "The gap of a halide in r²SCAN+rVV10 is typically 25 to 35% too narrow, by our tests."], "structure": {"cell": {"a": 6.932, "c": 12.756}, "sites": [["Li", "2c", "1/3", "2/3", 0.25], ["Ca", "2b", 0, 0, 0], ["Y", "2d", "2/3", "1/3", 0.25], ["Br", "12i", 0.0074, 0.3499, 0.127]], "relaxed_in": "r²SCAN+rVV10", "starting_structure": "a calculated one from the Alexandria database"}, "values": {"host_band_gap_eV": 5.22, "stable_charges": [1, -1], "transition_levels": [{"charges": "+1/-1", "above_valence_band_eV": 2.94, "below_conduction_band_eV": 2.28}], "formation_energy_with_fermi_level_at_valence_band_top_eV": {"+1": -0.52, "0": 2.98, "-1": 5.37}, "formation_energy_with_fermi_level_in_mid_gap_eV": 2.09, "growth_for_these_energies": {"favours_the_defect": "most", "chemical_potentials_from_elements_at_0_K_eV": {"H": -0.71}, "in_equilibrium_with": ["H₂ gas at 1000 K and 1 bar"]}}, "ground_state": {"method": "r²SCAN+rVV10", "program": "our DFT code", "energy_above_hull_meV_per_atom": 9, "magnetic_order": "none"}, "notes_on_the_results": {"notes": ["Aligned by the mean electrostatic potential, HSE06's valence-band top lies 0.45 eV below r²SCAN+rVV10's, and its conduction-band bottom 0.31 eV above r²SCAN+rVV10's, whose gap is 4.46 eV with the supercell's settings. Unless it is said below, a deep level stays put while those edges move, so its depth changes by that edge's shift.", "The level (+1/−1) takes more than one electron at once (negative U), and there the charge 0 lies 0.55 eV higher.", "At a charge of +1, it has 2 Br at 1.67 to 1.74 Å. At a charge of −1, it has 1 Y at 2.03 Å and 1 Ca at 2.22 Å, and one Br atom has moved 0.8 Å away from it.", "H₂ is taken as no richer than at 1000 K and 1 bar, and all else is at 0 K. Steam and hydrogen's other gaseous compounds are counted only as solids at 0 K, so in a crystal that hydrogen reduces easily the true formation energy is higher. With the Fermi level less than 0.52 eV above the valence-band top its energy is below zero, so it would form until it had pushed the Fermi level back."]}, "run_times": {"this_property": ["Our DFT code, r²SCAN single point, 2 runs (18 atoms): 13 s (32 k-points) and 17 s (75 k-points) on 4 vCPUs (Intel Xeon).", "Our DFT code, r²SCAN single point with band energies (18 atoms, 32 k-points, bands at 25 k-points): 7 s on 16 vCPUs (Intel Xeon).", "Our DFT code, r²SCAN single point with band energies, 2 runs (18 atoms): 18 s (48 k-points, bands at 4 k-points) and 19 s (32 k-points, bands at 9 k-points) on 4 vCPUs (Intel Xeon).", "Our DFT code, HSE06 single point (18 atoms, 12 k-points): 29 s on 16 vCPUs (Intel Xeon).", "Our DFT code, r²SCAN DFPT Γ-point phonons, permittivity and Born charges with their ground state (18 atoms, 32 k-points, further k-points of its own for the field's response): 39 s on 16 vCPUs (Intel Xeon).", "pydefect, finite-size charge corrections, 10 runs: 2 to 4 s each on 4 vCPUs (Intel Xeon), summing to 27 s.", "Its runs, timed or not, include those on the perfect crystal, and any on an element, but not those behind its hull of competing phases."]}}